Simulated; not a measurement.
{"formula": "NaLa6FeI12", "space_group": "R-3", "property": "effective masses", "method": {"name": "r²SCAN+rVV10 without spin–orbit coupling or phonons, as the bare bands' conductivity masses, averaged over each edge's carriers at 300 K", "program": "The DFT code and BoltzTraP2 26.3.1"}, "notes": ["A carrier's mass is the harmonic mean over directions.", "The distance to the next band is the least at one k-point, among the states within 0.1 eV of the edge.", "Spin–orbit coupling on its heavy atoms can change the masses markedly.", "The moments are held in their order, which a real crystal may have lost at 300 K. Another order, even of nearly the same energy, can halve or double a heavy mass.", "Values are capped at 50 mₑ. A heavier mass is only rough, and the interpolation's noise can make it far too light.", "The remaining notes are on the crystal's structure and ground state.", "Without a U, the gap in r²SCAN+rVV10 of a compound with moments on an open d shell can be several times too narrow.", "r²SCAN+rVV10 can choose the wrong magnetic order, or give one to a crystal that really has none.", "r²SCAN puts the magnetic metals Cr, Fe and Co too low in energy beside many of their compounds, so this crystal's energy above the hull may be too high."], "caution": "Some of these results are doubtful; see the notes after them.", "structure": {"cell": {"a": 16.058, "c": 10.98}, "sites": [["Na", "3a", 0, 0, 0], ["La", "18f", 0.0452, 0.1614, 0.3494], ["Fe", "3b", 0, 0, 0.5], ["I", "18f", 0.0186, 0.5876, 0.1652], ["I", "18f", 0.0514, 0.1832, 0.8363]], "relaxed_in": "r²SCAN+rVV10", "starting_structure": "a calculated one from the Open Quantum Materials Database"}, "values": {"electron_mass_mₑ": "over 50", "electron_masses_by_direction_mₑ": {"in the ab plane": "over 50", "along c": "over 50"}, "electron_density_of_states_mass_mₑ": 15, "effective_density_of_conduction_states_at_300_K_per_cm3": 1.5e+21, "distance_to_the_next_conduction_band_of_its_spin_eV": 0.0, "hole_mass_mₑ": "over 50", "hole_masses_by_direction_mₑ": {"in the ab plane": "over 50", "along c": "over 50"}, "hole_density_of_states_mass_mₑ": 12, "effective_density_of_valence_states_at_300_K_per_cm3": 9.9e+20, "distance_to_the_next_valence_band_of_its_spin_eV": 0.0}, "ground_state": {"method": "r²SCAN+rVV10", "program": "dft", "energy_above_hull_meV_per_atom": 32, "magnetic_order": "antiferromagnetic", "kind_of_order_is_decided_in_this_method": false}, "notes_on_the_results": {"notes": ["Electrons: 55 mₑ in the ab plane and 99 along c, with a harmonic mean of 64. Their density-of-states mass, with all bands and valleys, is 15.2 mₑ. Two bands of one spin meet at the edge, to within 5 meV.", "Holes: 87 mₑ in the ab plane and 58 along c, with a harmonic mean of 75. Their density-of-states mass, with all bands and valleys, is 11.6 mₑ. At the edge's own wavevector, the next band of its spin lies 0.04 eV lower. Among the states within 0.1 eV of the edge, that vertical distance falls to zero.", "The magnetic cell is twice as large as the crystal's primitive cell. That folds the bands, so the next band can be the same one, brought from another wavevector.", "The interpolation failed our checks on a uniform k-mesh of 50 points, so these masses are from one of 108, with any finer points near the band edges."], "on_the_method": {"known_error": "We have no test on magnets or on bands as narrow as its electrons' and holes', whose masses depend strongly on the functional, and whose real carriers often hop as small polarons."}}, "run_times": {"this_property": ["r²SCAN+rVV10 single point with band energies, 12 runs (40 atoms, 32 k-points, spin-polarised): from 60 s (bands at 10 k-points) to 13 min (bands at 160 k-points) on 16 vCPUs (AMD EPYC), summing to 94 min.", "BoltzTraP2, band interpolation and Boltzmann transport, 2 runs (40 atoms, 22 bands): 3 s (13 irreducible k-points) and 3 s (89 irreducible k-points) on 4 vCPUs (AMD EPYC).", "Together these used 25 vCPU-hours."]}}